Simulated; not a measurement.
{"formula": "Cr3RuRh6", "space_group": "P2_1/m", "property": "orbital make-up of the electronic states", "method": {"name": "r²SCAN, with Löwdin's projections of the states", "program": "our DFT code", "known_error": "In our tests on 61 crystals, our DFT code and VASP agreed within 0.05 eV on a centre and 1 point on a share nine times in ten, but another choice of orbitals often changes a share by 10 to 60% of itself, and typically moves a centre by 0.1 eV, or by 0.3 for an early metal's d and 0.7 for a metal's p."}, "notes": ["Our DFT code projects the states on free atoms' orbitals, made orthogonal by Löwdin's method, and our own script averages over energy, so counts and shares are approximate.", "A shell's centre is the mean energy of the middle 80% of its filled states, over all its element's atoms, and its marks are the means around their 10% and 90% points. Its count includes its share of the bonds, so a formally empty shell has one too.", "Energies are from the Fermi level, and states are counted down to −12 eV, or −17 for Cr 3d. A shell may have gaps between its marks, so its centre is a mean and needn't be a level. Weight in a distant band can pull a mark far out, and the centre too.", "Densities of states are of both spins, and are converged to about 5%, except beside narrow peaks and in dips. Those at the Fermi level are averaged over about 0.1 eV, so beside a steep edge they take in its tail.", "The rest of the states lies in shells that aren't named, such as most elements' outer s, or in no orbital, as between the atoms. Most metals' empty p shells aren't projected on, so their neighbours' counts and shares take in part of that weight.", "The remaining notes are on the crystal's structure and ground state.", "r²SCAN puts the magnetic metals Cr, Fe and Co too low in energy beside many of their compounds, so one that has been made can seem unstable, most of all where that element is among its competing phases.", "r²SCAN can give a metal moments that are too large, or that the real one lacks, and can choose the wrong order."], "values": {"filled_shells": {"Cr 3d": {"electrons_per_atom": 4.9, "centre_eV": -2.21, "lower_mark_eV": -4.8, "upper_mark_eV": -0.5}, "Ru 4d": {"electrons_per_atom": 7.2, "centre_eV": -3.21, "lower_mark_eV": -5.6, "upper_mark_eV": -0.8}, "Rh 4d": {"electrons_per_atom": 8.2, "centre_eV": -3.17, "lower_mark_eV": -5.3, "upper_mark_eV": -0.9}}, "states_at_the_fermi_level_per_eV_per_atom": 0.93, "mean_states_per_eV_per_atom_in_ranges_from_the_fermi_level": {"−1.5 to 0 eV": 1.15, "−0.3 to 0 eV": 0.85, "0 to 0.3 eV": 0.99, "0 to 1.5 eV": 0.92}, "shares_at_the_fermi_level_percent": {"Rh 4d": 53, "Cr 3d": 28, "Ru 4d": 10, "the rest": 9}, "states_at_the_fermi_level_per_eV_per_atom_of_its_element": {"Cr 3d": 0.87, "Ru 4d": 0.95, "Rh 4d": 0.82}}, "structure": {"cell": {"a": 7.138, "b": 4.296, "c": 9.344, "beta": 109.19}, "sites": [["Cr", "2e", 0.0941, 0.25, 0.2313], ["Cr", "2e", 0.2985, 0.25, 0.032], ["Cr", "2e", 0.696, 0.25, 0.6304], ["Ru", "2e", 0.9009, 0.25, 0.4341], ["Rh", "2e", 0.0968, 0.25, 0.7324], ["Rh", "2e", 0.2982, 0.25, 0.5321], ["Rh", "2e", 0.4958, 0.25, 0.3314], ["Rh", "2e", 0.5026, 0.25, 0.8345], ["Rh", "2e", 0.7009, 0.25, 0.1338], ["Rh", "2e", 0.8987, 0.25, 0.9332]], "relaxed_in": "r²SCAN", "starting_structure": "a calculated one from the Alexandria database"}, "ground_state": {"method": "r²SCAN", "program": "our DFT code", "energy_above_hull_meV_per_atom": 27, "magnetic_order": "antiferromagnetic"}, "notes_on_the_results": {"notes": ["Within 1.5 eV of the Fermi level the density of states, per eV and atom and averaged over about 0.1 eV, is highest (1.44) at the lower end of that range. Within 1.5 eV of the Fermi level it is lowest (0.49) at +1.25 eV."]}, "run_times": {"this_property": ["Our DFT code, r²SCAN single point with density of states (40 atoms, 96 k-points, 600-point k-mesh for the density of states, spin-polarised): 16 min on 16 vCPUs (Intel Xeon)."]}}